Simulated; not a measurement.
{"formula": "Cu3FeS4", "space_group": "P-43m", "property": "relaxed structure and formation energy", "method": {"name": "r²SCAN", "program": "dft", "known_error": "On magnetic metals in our tests, it missed measured formation enthalpies by 0.08 eV per atom and volumes by 2% on average. Its competing phases and elements may have used any of our builds. Put on one zero, their energies agreed within 0.13 meV per atom in nine of ten, but about one magnetic run in fifty ended in another state."}, "notes": ["A learned potential took the relaxation's first steps, and DFT finished it. No distortion of lower symmetry was looked for, except any that an order of spins or orbitals brings, so the crystal may be unstable against one.", "The hull is built from a list of measured and predicted phases of these elements, in the same method. Most of those were relaxed by a learned potential and then loosely by DFT, which in a few left the potential's cell as it was.", "In our tests the cohesive energies of 22 transition metals missed by 0.4 eV per atom on average, and a compound carries its elements' errors in proportion.", "The states at the Fermi level are averaged over about 0.1 eV.", "Without a U, r²SCAN can turn an insulating sulfide or selenide with moments into a metal, as r²SCAN did GaV₄S₈ in our tests, though most such metals had no gap in HSE06 either.", "r²SCAN can give a metal moments that are too large, or that the real one lacks, and can choose the wrong order."], "caution": "Some of these results are doubtful; see the notes after them.", "structure": {"cell": {"a": 5.327}, "sites": [["Cu", "3c", 0, 0.5, 0.5], ["Fe", "1b", 0.5, 0.5, 0.5], ["S", "4e", 0.2588, 0.2588, 0.2588]], "relaxed_in": "r²SCAN", "before_relaxation": {"source": "a calculated one from the Alexandria database", "space_group": "P-43m", "cell": {"a": 5.363}, "sites": [["Cu", "3c", 0, 0.5, 0.5], ["Fe", "1b", 0.5, 0.5, 0.5], ["S", "4e", 0.2604, 0.2604, 0.2604]]}}, "values": {"formation_energy_eV_per_atom": -0.367, "energy_above_hull_meV_per_atom": 49, "cohesive_energy_eV_per_atom": 3.89, "band_gap_eV": 0.0, "states_at_fermi_level_per_eV_per_atom": 0.35, "unenhanced_sommerfeld_coefficient_mJ_per_K2_per_mol_of_atoms": 0.83, "density_g_per_cm3": 4.12, "volume_Å3_per_atom": 18.9, "magnetic_order": "ferromagnetic", "kind_of_order_is_decided_in_this_method": true, "net_moment_μB_per_formula_unit": 3.0, "dimensions_of_bonding": 3, "is_polar": false, "nearest_neighbours_Å": {"Fe–S": 2.23, "Cu–S": 2.28}, "neighbours": {"Cu": "4 S at 2.28 Å and 2 Fe at 2.66 Å [CuS₄ tetrahedron]", "Fe": "4 S at 2.23 Å and 6 Cu at 2.66 Å [FeS₄ tetrahedron]", "S": "1 Fe at 2.23 Å and 3 Cu at 2.28 Å"}, "shortest_distances_of_other_pairs_Å": {"Cu–Cu": 3.77}, "lowest_mixture_of_other_formulas": [{"formula": "CuFeS2", "space_group": "I-42d", "share_of_atoms": 0.5, "formation_energy_eV_per_atom": -0.539, "structure_is_from": "the Materials Project"}, {"formula": "CuS", "space_group": "R-3m", "share_of_atoms": 0.5, "formation_energy_eV_per_atom": -0.293, "structure_is_from": "our own calculations"}], "energy_above_that_mixture_meV_per_atom": 49}, "measured": ["Measured on Cu3FeS4 (idaite): density 4.2 g/cm³ (specific gravity)."], "notes_on_the_results": {"notes": ["Through its 4 S, Cu shares edges with 2 Fe, and corners with 8 Cu (Cu–S–Cu 111°). Through its 4 S, Fe shares edges with 6 Cu.", "The formation energy is relative to fcc Cu, ferromagnetic bcc Fe and orthorhombic S₈.", "Another structure of this formula, one from the Materials Project in space group I-42m, lies 44 meV per atom below the crystal. That structure has a formation energy of −0.411 eV per atom and 17.6 Å³ per atom, and is listed with 8 atoms in its primitive cell. On its own mesh of k-points, that structure's gap is zero in r²SCAN (a full calculation may find another magnetic order, and a gap that differs by about 1 eV). The Materials Project or the COD lists a sample in that space group.", "The CuS in the mixture lies 8 meV per atom below a measured form, which is in space group P6_3/mmc (COD 9009723).", "The Fe ions lie on a symmetry axis and, by a rough count from the net moment, may have their d level partly filled. Uniform strains that split it led to no clearly lower state, but no run started from a Jahn–Teller distortion that alternates from ion to ion. So r²SCAN could have missed a gap that needs such a distortion, or an order of the orbitals or charges."]}, "run_times": {"relaxation_and_ground_state": ["The learned potential PET-OMat, first guess at the structure, which DFT may not use (8 atoms): 9 s on 4 vCPUs (AMD EPYC).", "r²SCAN single point, 12 runs: from 9 s (8 atoms, 54 k-points, spin-polarised) to 25 s (16 atoms, 6×6×6 k-mesh, spin-polarised, light settings) on 4 vCPUs (AMD EPYC), summing to 3.1 min.", "r²SCAN single point, 4 runs (spin-polarised): from 17 s (16 atoms, 216 k-points, light settings) to 62 s (32 atoms, 128 k-points, light settings) on 16 vCPUs (AMD EPYC), summing to 1.9 min.", "r²SCAN relaxation (8 atoms, 256 k-points, spin-polarised, 5 steps): 25 s on 4 vCPUs (AMD EPYC).", "r²SCAN relaxation, 2 runs (8 atoms, spin-polarised): 15 s (256 k-points, 5 steps) and 31 s (686 k-points, 3 steps) on 16 vCPUs (AMD EPYC).", "r²SCAN single point with band energies (8 atoms, 686 k-points, bands at 68 k-points, spin-polarised): 15 s on 16 vCPUs (AMD EPYC).", "r²SCAN single point with band energies (8 atoms, 686 k-points, bands at 13 k-points, spin-polarised): 25 s on 4 vCPUs (AMD EPYC).", "Together these used 64 vCPU-minutes."]}}